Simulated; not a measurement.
{"material": "amorphous C₅₇Si₂₄B₁₃H₆ at 2.002 g/cm³", "nominal_atomic_percent": {"B": 13.0, "C": 57.0, "H": 6.0, "Si": 24.0}, "how_its_cells_were_made": "Learned potentials (NEPs) cooled 6 melts of about 105 atoms (starting temperature 3500 to 4000 K) at 7.7 to 35 K/ps, at the stated density. Of several coolings of each, the amorphous one of lowest energy was annealed by the learned potential PET-MAD. The amorphous ones were 4 from NEP89 and 1 from the NEP fitted to PBEsol. VASP, in r²SCAN+rVV10 without spin, then relaxed each glass's atoms at 0 K. Springs hindered gas molecules from forming while it was hot. The density is an input. So fast a quench leaves far more dangling bonds than a real film has, and the composition may really crystallise or unmix.", "remarks": ["Some of these results are doubtful; see the notes after them."], "cells": 5, "density": {"method": "It's an input.", "g_per_cm3": 2.0}, "pressure": {"method": "The static pressure at that density, in r²SCAN+rVV10 by our DFT code.", "known_error": "It was within 1.5 GPa of VASP's in 19 films. It depends on the quench, and isn't a prediction of a deposited film's stress.", "gpa": -3.1}, "thermal_conductivity": {"method": "Calculated by the harmonic theory of Allen and Feldman, in r²SCAN+rVV10 without spin, by our plane-wave PAW DFT code. That relaxed each cell's atoms again at its volume, to 0.003 eV/Å, and found its force constants by perturbation theory, at 500 eV and the k-point (¼, ¼, ¼). They were interpolated to 4×4×4 wavevectors. The long-ranged forces of the Born charges are left out in every cell, where the filled and empty levels at that k-point, which may be a defect's, lie within 0.5 eV, and the levels there are smeared by 0.05 eV. A mode's diffusivity sums its couplings to the others by the heat flux, and we gave that sum's delta function a Gaussian's standard deviation of 1.9 to 2 meV, which is four spacings of the lower half of the modes. The modes have Bose–Einstein statistics, and the structure is frozen at every temperature. Anharmonicity, the long free paths of sound waves, any electrons' heat and a film's interfaces are left out.", "known_error": "It failed its check, and can read far too low. For 17 films of silicon nitride, silicon and carbon at room temperature, it gave a median 0.7 of the measured value, and 0.4 to 1.0 for eight in ten. It told them apart no better than one constant does. Hydrogenated silicon came out at a third of the measured value, and a bulk diamond-like carbon at under a tenth. Three carbon films read 0.8 to 1.5 at room temperature, and 0.4 to 0.9 at 100 K.", "numerical_tests": "In tests on ten networks' cells, more k-points moved the value at 300 K by 1% or less, and the Born charges' forces by up to 3%. Twice the atoms raised silicon's by 11%. VASP's force constants, with our own sum, agreed within about 1% in one cell.", "cautions": ["Some of these results are doubtful; see the notes after them."], "at_300_k_w_per_m_k": 0.898, "its_standard_error_over_the_cells": 0.01, "by_cell_at_300_k_w_per_m_k": {"1": 0.923, "2": 0.879, "3": 0.895, "4": 0.858, "5": 0.936}, "thermal_diffusivity_at_300_k_mm2_per_s": 0.535, "by_temperature_w_per_m_k": {"100 K": 0.365, "150 K": 0.565, "200 K": 0.714, "250 K": 0.821, "300 K": 0.898, "400 K": 0.997, "500 K": 1.05, "600 K": 1.09}, "notes_on_the_results": {"cautions": ["In every cell, halving or doubling the Gaussian changes the value at 100 K by 10 to 15%."]}}, "minimum_thermal_conductivity": {"method": "Cahill and Pohl's formula, for comparison, with the speeds of sound from Voigt's averages of VASP's r²SCAN+rVV10 elastic constants. For those a learned potential proposed how the ions follow a strain.", "known_error": "For 17 films, the value at 300 K was a median 0.75 of the measured one, and 0.55 to 1.5 for eight in ten. It told them apart no better than one constant does.", "longitudinal_and_transverse_speeds_km_per_s": [9.09, 5.44], "at_300_k_w_per_m_k": 1.5, "at_high_temperature_w_per_m_k": 2.1}, "thermodynamics": {"method": "Our harmonic sums over the same r²SCAN+rVV10 modes of our DFT code, at constant volume.", "known_error": "They weren't checked against measurements. They leave out anharmonicity, expansion, the glass transition and the configurational entropy.", "heat_capacity_j_per_g_k": {"100 K": 0.203, "150 K": 0.382, "200 K": 0.553, "250 K": 0.706, "300 K": 0.839, "400 K": 1.05, "500 K": 1.19, "600 K": 1.29}, "vibrational_entropy_at_300_k_j_per_k_and_mole_of_atoms": 9.46, "zero_point_energy_mev_per_atom": 131.0}, "vibrations": {"method": "Our sums over the same harmonic r²SCAN+rVV10 modes and Allen–Feldman diffusivities of our DFT code, with the cells pooled. A participation ratio is 1 where all atoms share a mode's energy equally.", "known_error": "They weren't checked against measurements. In four cells of various glasses, VASP's wavenumbers agreed within about 5 cm⁻¹ (root mean square). So small a cell describes the lowest band poorly, and overstates a localised mode's participation ratio.", "columns": ["per cent of the modes", "their mean diffusivity in mm²/s", "per cent of the conductivity at 300 K", "their mean participation ratio at Γ"], "by_wavenumber_per_cm": {"0 to 200": [8.1, 1.11, 32.1, 0.32], "200 to 400": [20.6, 0.655, 42.1, 0.37], "400 to 600": [20.0, 0.394, 18.9, 0.39], "600 to 800": [17.9, 0.184, 5.3, 0.29], "800 to 1000": [12.6, 0.102, 1.2, 0.16], "1000 to 1200": [8.7, 0.069, 0.3, 0.12], "1200 to 1400": [6.1, 0.034, 0.1, 0.1], "1400 to 1600": [3.6, 0.016, 0.0, 0.06], "1600 to 1800": [0.1, 0.0, 0.0, 0.02], "1800 to 2000": [0.2, 0.0, 0.0, 0.02], "2000 to 2200": [0.3, 0.0, 0.0, 0.02], "2600 to 2800": [0.1, 0.0, 0.0, 0.01], "2800 to 3000": [0.6, 0.0, 0.0, 0.01], "3000 to 3200": [1.1, 0.0, 0.0, 0.01]}}, "notes_on_the_results": {"remarks": ["1 of the 6 melts ended with crystallites or stacked layers, and is left out.", "The cells that count have small voids, as 2% of their volume lies over 2.5 Å from any atom."]}, "run_times": ["r²SCAN+rVV10 relaxation, perturbation theory and Allen–Feldman sums in our DFT code, 5 runs (104 to 107 atoms): 471 to 558 s each on 16 vCPUs (AMD EPYC)."]}